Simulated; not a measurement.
{"formula": "In2GeSe4", "space_group": "C2/m", "property": "spin–orbit splittings at the band edges", "method": {"name": "r²SCAN with spin–orbit coupling", "program": "dft", "known_error": "In our tests on 11 semiconductors with no atom heavier than tellurium, r²SCAN's split-off energies were typically 5% under the measured ones (in Carrier and Wei, arXiv:cond-mat/0403409), while its gaps are usually too narrow, and its spin splittings have had only one test against measurement (Sakano et al., arXiv:1205.3005)."}, "notes": ["The bands, and so the gap, were made self-consistent with spin–orbit coupling, with no atom moved.", "The crystal has an inversion, which with time reversal keeps every level twofold, so no band's spins are split.", "Coordinates of k are in the reciprocal axes of the conventional cell."], "caution": "The crystal's structure or ground state is in some doubt; see the notes after the results.", "values": {"r²SCAN_gap_without_the_coupling_eV": 0.29, "r²SCAN_gap_with_the_coupling_eV": 0.28, "valence_top_at": "near k = (0, 0.23, 0.5)", "conduction_bottom_at": "zone-boundary point k = (0.5, 0.5, −0.5)", "valence_spin_splitting_meV": 0, "valence_spin_splitting_coefficient_α_eV_Å": 0, "conduction_spin_splitting_meV": 0, "conduction_spin_splitting_coefficient_α_eV_Å": 0}, "structure": {"cell": {"a": 14.169, "b": 3.993, "c": 6.787, "beta": 114.85}, "sites": [["In", "4i", 0.27, 0, 0.2872], ["Ge", "2a", 0, 0, 0], ["Se", "4i", 0.1206, 0, 0.4467], ["Se", "4i", 0.3637, 0, 0.0131]], "relaxed_in": "r²SCAN+rVV10", "starting_structure": "a calculated one from the Alexandria database"}, "ground_state": {"method": "r²SCAN+rVV10", "program": "dft", "energy_above_hull_meV_per_atom": 64, "magnetic_order": "none"}, "notes_on_the_results": {"notes": ["Without the coupling, neither edge is a threefold level that lies clear of the other bands, so no split-off energy is given.", "The remaining notes are on the crystal's structure and ground state.", "In r²SCAN+rVV10, a gap as narrow as this crystal's is often half the real one, or less."]}, "run_times": {"this_property": ["r²SCAN single point, 2 runs (7 atoms): 5 s (60 k-points) and 7 s (240 k-points) on 4 vCPUs (AMD EPYC).", "r²SCAN single point with band energies, 4 runs (7 atoms, 135 k-points): from 10 s (bands at 79 k-points) to 28 s (bands at 204 k-points) on 4 vCPUs, summing to 66 s.", "r²SCAN+SOC single point with band energies (7 atoms, 96 k-points, with a search for the band edges over many further k-points): 14 s on 16 vCPUs (AMD EPYC).", "Together these used 8.9 vCPU-minutes."]}}